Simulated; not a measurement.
{"formula": "La3Rh4Ga4", "space_group": "C2/m", "property": "plasma frequency and Fermi velocity", "method": {"name": "r²SCAN", "program": "The DFT code and BoltzTraP2 26.3.1", "known_error": "In our tests on 28 metals, its plasma frequencies missed the measured ones by 13% in the median and were mostly too high, most of all in the magnets Fe and FeSn, at 1.7 and 2.6 times the measured."}, "notes": ["BoltzTraP2 interpolated the bands from 706 irreducible k-points. The sums over the Fermi surface are at 300 K, without spin–orbit coupling. The plasma frequency is Drude's, unscreened. All electrons are taken to have one mean free path λ, which isn't calculated. Correlations that make electrons heavier are left out."], "structure": {"cell": {"a": 25.068, "b": 4.235, "c": 4.385, "beta": 99.31}, "sites": [["La", "2a", 0, 0, 0], ["La", "4i", 0.1514, 0, 0.6604], ["Rh", "4i", 0.2508, 0, 0.2507], ["Rh", "4i", 0.4017, 0, 0.9086], ["Ga", "4i", 0.2997, 0, 0.7958], ["Ga", "4i", 0.448, 0, 0.4515]], "relaxed_in": "r²SCAN", "starting_structure": "a calculated one from the Alexandria database"}, "values": {"plasma_frequency_eV": 2.92, "rms_fermi_velocity_1e5_m_per_s": 3.24, "resistivity_times_mean_free_path_1e-16_ohm_m2": 20.7, "lowest_plasma_frequency_eV": 2.85, "highest_plasma_frequency_eV": 2.96, "resistivity_times_mean_free_path_along_best_axis_1e-16_ohm_m2": 17.7, "resistivity_times_mean_free_path_along_worst_axis_1e-16_ohm_m2": 24.2}, "ground_state": {"method": "r²SCAN", "program": "dft", "energy_above_hull_meV_per_atom": 45, "magnetic_order": "none"}, "notes_on_the_results": {"notes": ["The plasma frequency is 2.96 eV along b, 2.95 at 13° from the normal to the ab plane and 2.85 at 13° from a, with a root mean square of 2.92. On their own k-mesh, these sums have 0.65 states per eV and atom at the Fermi level.", "The resistivity times λ is 17.7 × 10⁻¹⁶ Ω m² along b, 21.1 at 5° from the normal to the ab plane and 24.2 at 5° from a, with a harmonic mean of 20.7."]}, "run_times": {"this_property": ["r²SCAN single point with band energies, 5 runs (11 atoms, 200 k-points): from 20 s (bands at 95 k-points) to 43 s (bands at 320 k-points) on 16 vCPUs (Intel Xeon), summing to 2.8 min.", "BoltzTraP2, band interpolation and Boltzmann transport, 3 runs (11 atoms, 10 bands): from 4 s (95 irreducible k-points) to 6 s (706 irreducible k-points) on 4 vCPUs (AMD EPYC), summing to 14 s.", "Together these used 46 vCPU-minutes."]}}